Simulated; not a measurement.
{"formula": "Ga3AlO6", "space_group": "P-1", "property": "electronic permittivity and Born charges", "method": {"name": "HSE06 perturbation theory, with the ions held, on the structure from r²SCAN", "program": "dft", "known_error": "In our tests of HSE06 on 19 crystals without moments, the electronic permittivity was typically 2% from the measured one, and at worst 35% too low."}, "notes": ["Those differ slightly, which adds to the error of any difference between the runs, and can by itself fail a check.", "The indices and the reflectance, at normal incidence, hold well below the gap and above the vibrations, and the polarisability is by Clausius and Mossotti's relation. A single permittivity is a mean over directions, and the single index and the reflectance follow from the mean electronic permittivity. The principal indices are listed lowest first, and the birefringence is their spread.", "Tensors have x along a and y in the plane of a and b, and a Born tensor is that of the atom at its site's listed position, with a row for each direction of the field. An element's sites are numbered in the structure's order.", "The structure's stability wasn't tested in HSE06.", "The remaining notes are on the crystal's structure and ground state.", "The gap in r²SCAN is typically 20 to 30% too narrow, by our tests."], "caution": "Some of these results are doubtful; see the notes after them.", "values": {"electronic_permittivity": 3.42, "refractive_index": 1.85, "principal_refractive_indices": [1.83, 1.859, 1.86], "birefringence": 0.03, "reflectance_below_the_gap": 0.089, "electronic_polarisability_Å3_per_formula_unit": 10.8, "electronic_permittivity_tensor": [[3.46, 0, 0], [0, 3.35, 0.02], [0, 0.02, 3.46]], "born_charges_e": [{"site": "Ga1", "mean": 3.28, "tensor": [[3.36, -0.02, 0.01], [-0.02, 3.27, -0.27], [0.01, -0.13, 3.21]]}, {"site": "Ga2", "mean": 2.87, "tensor": [[2.89, 0.01, 0.09], [0.07, 2.73, 0.25], [-0.09, 0.13, 2.98]]}, {"site": "Ga3", "mean": 2.88, "tensor": [[2.91, -0.01, -0.09], [-0.07, 2.73, 0.19], [0.09, 0.15, 3.0]]}, {"site": "Al", "mean": 3.11, "tensor": [[3.26, 0.02, -0.01], [0.03, 3.1, -0.25], [-0.01, -0.14, 2.98]]}, {"site": "O1", "mean": -2.14, "tensor": [[-1.92, -0.01, -0.06], [-0.02, -2.24, -0.18], [-0.02, -0.22, -2.26]]}, {"site": "O2", "mean": -1.97, "tensor": [[-2.22, 0.01, 0], [0, -2.26, 0.2], [0, 0.17, -1.42]]}, {"site": "O3", "mean": -1.99, "tensor": [[-2.05, 0, -0.04], [-0.03, -1.51, 0.04], [-0.03, 0.03, -2.41]]}, {"site": "O4", "mean": -1.99, "tensor": [[-2.05, -0.01, 0.04], [0.03, -1.51, 0.05], [0.04, 0, -2.4]]}, {"site": "O5", "mean": -1.94, "tensor": [[-2.22, -0.01, 0], [0, -2.16, 0.17], [0, 0.23, -1.43]]}, {"site": "O6", "mean": -2.11, "tensor": [[-1.95, 0.02, 0.05], [0.02, -2.14, -0.2], [0.02, -0.24, -2.24]]}]}, "structure": {"cell": {"a": 6.001, "b": 6.244, "c": 6.498, "alpha": 71.31, "beta": 62.51, "gamma": 76.06}, "sites": [["Ga", "2i", 0.0764, 0.3186, 0.1892], ["Ga", "2i", 0.1054, 0.1787, 0.7049], ["Ga", "2i", 0.401, 0.8149, 0.2957], ["Al", "2i", 0.4206, 0.6808, 0.8207], ["O", "2i", 0.0618, 0.6551, 0.0613], ["O", "2i", 0.1294, 0.9929, 0.248], ["O", "2i", 0.2335, 0.3286, 0.3884], ["O", "2i", 0.2851, 0.6709, 0.6145], ["O", "2i", 0.3706, 0.998, 0.7633], ["O", "2i", 0.4497, 0.352, 0.9365]], "relaxed_in": "r²SCAN", "starting_structure": "an ordered model of a disordered alloy, made by putting other elements into a structure from the Materials Project or the Crystallography Open Database and relaxing it with the learned potential PET-OMat"}, "ground_state": {"method": "r²SCAN", "program": "dft", "energy_above_hull_meV_per_atom": 3, "magnetic_order": "none"}, "notes_on_the_results": {"notes": ["The field's k-mesh was a little too coarse. So HSE06's response is corrected by two thirds of the change that r²SCAN shows from that mesh to a converged one, since HSE06's electronic permittivity changed by about that share in our tests. Uncorrected, the mean electronic permittivity is 3.39."]}, "run_times": {"this_property": ["HSE06 single point (20 atoms, 12 k-points): 13 s on 16 vCPUs (AMD EPYC).", "HSE06 DFPT permittivity and Born charges with their ground state (20 atoms, 12 k-points): 4.7 min on 16 vCPUs (AMD EPYC).", "r²SCAN DFPT permittivity and Born charges with their ground state (20 atoms, 12 k-points): 25 s on 16 vCPUs (AMD EPYC).", "r²SCAN DFPT permittivity and Born charges with their ground state (20 atoms, 48 k-points, 48-point k-mesh for the density and further k-points of its own for the field's response): 1.7 min on 4 vCPUs (Intel Xeon Platinum 8259CL).", "Together these used 92 vCPU-minutes."]}}